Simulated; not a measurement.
{"formula": "W2MoTe2Se4", "space_group": "P3m1", "property": "relaxed structure and formation energy", "method": {"name": "r²SCAN+rVV10", "program": "our DFT code", "known_error": "On layered crystals in our tests, it missed measured formation enthalpies by 0.08 eV per atom and volumes by 1.9% on average. Its competing phases and elements may have used any of our builds. Put on one zero, their energies agreed within 0.13 meV per atom in nine of ten, but about one magnetic run in fifty ended in another state."}, "notes": ["A learned potential took the relaxation's first steps, and DFT finished it. No distortion of lower symmetry was looked for, except any that an order of spins or orbitals brings, so the crystal may be unstable against one.", "The values with spin–orbit coupling rest on a further run, with no atom moved. All the others leave it out. In our tests on six compounds, our DFT code and VASP differed by 0.01 eV per atom on average in the coupling's effect on the formation energy.", "The hull is built from a list of measured and predicted phases of these elements, in the same method. Most of those were relaxed by a learned potential and then loosely by DFT, which in a few left the potential's cell as it was.", "In our tests the cohesive energies of 22 transition metals missed by 0.4 eV per atom on average, and a compound carries its elements' errors in proportion.", "A label such as W1 counts that element's sites, in the structure's order.", "The formation energy is relative to bcc W, bcc Mo, trigonal Te and trigonal Se.", "Without spin–orbit coupling, a narrow gap in r²SCAN+rVV10 of a compound of Sb, Te, Hg or Tl can be too wide as well as too narrow."], "caution": "Some of these results are doubtful; see the notes after them.", "values": {"formation_energy_eV_per_atom": -0.471, "energy_above_hull_meV_per_atom": 40, "cohesive_energy_eV_per_atom": 4.76, "band_gap_eV": 0.87, "gap_is_direct": false, "least_direct_gap_eV": 0.94, "density_g_per_cm3": 8.34, "volume_Å3_per_atom": 22.9, "magnetic_order": "none", "formation_energy_with_spin_orbit_eV_per_atom": -0.452, "band_gap_with_spin_orbit_eV": 0.8, "least_direct_gap_with_spin_orbit_eV": 0.8, "dimensions_of_bonding": 2, "is_polar": true, "nearest_neighbours_Å": {"W–Se": 2.55, "Mo–Te": 2.69}, "neighbours": {"W1 and W2": "6 Se at 2.55 Å and 6 W at 3.37 Å [WSe₆ trigonal prism]", "Mo": "6 Te at 2.69 Å and 6 Mo at 3.37 Å [MoTe₆ trigonal prism]", "Te1 and Te2": "3 Mo at 2.69 Å", "Se1, Se2, Se3 and Se4": "3 W at 2.55 Å"}, "lowest_mixture_of_other_formulas": [{"formula": "WSe2", "space_group": "P6_3/mmc", "share_of_atoms": 0.667, "formation_energy_eV_per_atom": -0.614, "structure_is_from": "the Materials Project"}, {"formula": "MoTe2", "space_group": "P6_3/mmc", "share_of_atoms": 0.333, "formation_energy_eV_per_atom": -0.306, "structure_is_from": "the Materials Project"}], "energy_above_that_mixture_meV_per_atom": 40}, "structure": {"cell": {"a": 3.372, "c": 20.933}, "sites": [["W", "1a", 0, 0, 0], ["W", "1b", "1/3", "2/3", 0.311], ["Mo", "1a", 0, 0, 0.6403], ["Te", "1b", "1/3", "2/3", 0.5514], ["Te", "1b", "1/3", "2/3", 0.7292], ["Se", "1a", 0, 0, 0.2327], ["Se", "1a", 0, 0, 0.3894], ["Se", "1b", "1/3", "2/3", 0.0784], ["Se", "1b", "1/3", "2/3", 0.9216]], "relaxed_in": "r²SCAN+rVV10", "before_relaxation": {"source": "a calculated one from the Alexandria database", "space_group": "P3m1", "cell": {"a": 3.393, "c": 22.377}, "sites": [["W", "1a", 0, 0, 0], ["W", "1b", "1/3", "2/3", 0.3145], ["Mo", "1a", 0, 0, 0.6433], ["Te", "1b", "1/3", "2/3", 0.5595], ["Te", "1b", "1/3", "2/3", 0.7271], ["Se", "1a", 0, 0, 0.2405], ["Se", "1a", 0, 0, 0.3886], ["Se", "1b", "1/3", "2/3", 0.074], ["Se", "1b", "1/3", "2/3", 0.926]]}}, "notes_on_the_results": {"notes": ["In a separate calculation of its elastic constants at 0 K, a strain lowered the structure's energy, so it came out mechanically unstable. These values are for it undistorted.", "Through its 6 Se, each W shares edges with 6 W. Through its 6 Te, Mo shares edges with 6 Mo.", "The strongest bonds, judged by their lengths, form layers, and the shortest contact between those is Se–Se at 3.77 Å.", "Another structure of this formula, one from the Materials Project in space group P-6m2, is level with the crystal, and has nearly the same volume.", "No moments survive from a start with parallel spins.", "The band gap is indirect, from L to K. The least direct gap lies at H."]}, "run_times": {"relaxation_and_ground_state": ["The learned potential PET-MAD, first guess at the structure, which DFT may not use (9 atoms): 16 s on 4 vCPUs (Intel Xeon).", "Our DFT code, r²SCAN+rVV10 single point, 2 runs (9 atoms): 13 s (49 k-points, spin-polarised) and 14 s (144 k-points) on 4 vCPUs (AMD EPYC).", "Our DFT code, r²SCAN+rVV10 relaxation, 2 runs (9 atoms): 14 s (49 k-points, 6 steps) and 25 s (98 k-points, 5 steps) on 4 vCPUs (AMD EPYC).", "Our DFT code, r²SCAN+rVV10 relaxation (9 atoms, 242 k-points, 2 steps): 8 s on 16 vCPUs (AMD EPYC).", "Our DFT code, r²SCAN+rVV10 single point with band energies (9 atoms, 144 k-points, bands at 102 k-points): 12 s on 16 vCPUs (AMD EPYC).", "Our DFT code, r²SCAN+rVV10 single point with band energies (9 atoms, 144 k-points, bands at 25 k-points): 19 s on 4 vCPUs (AMD EPYC).", "Our DFT code, r²SCAN+rVV10+SOC single point with band energies (9 atoms, 144 k-points, bands at 11 k-points): 15 s on 16 vCPUs (AMD EPYC).", "Together these used 16 vCPU-minutes."]}}